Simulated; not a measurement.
{"formula": "CuCdCl4·4H2O", "space_group": "P-1", "property": "refractive index and optical absorption", "method": {"name": "r²SCAN+rVV10 by independent particles, moved to HSE06's gap, without excitons, local fields, phonons or spin–orbit coupling", "program": "dft", "known_error": "We have no test on magnets, and in our tests on 54 other crystals with direct gaps over 1.2 eV, it missed the refractive index measured below the gap by 3% on average."}, "notes": ["The onsets share the error of HSE06's gap. In our tests on nine magnetic oxides of copper, HSE06's gap was always wider than the measured one, by 1.4 eV on average.", "The remaining notes are on the crystal's structure and ground state.", "Without a U, the gap in r²SCAN+rVV10 of a compound with moments on an open d shell can be several times too narrow.", "r²SCAN+rVV10 can choose the wrong magnetic order, or give one to a crystal that really has none."], "caution": "Some of these results are doubtful; see the notes after them.", "structure": {"cell": {"a": 3.864, "b": 6.946, "c": 8.583, "alpha": 87.95, "beta": 83.01, "gamma": 74.74}, "sites": [["Cu", "1a", 0, 0, 0], ["Cd", "1f", 0.5, 0, 0.5], ["O", "2i", 0.1288, 0.7186, 0.9551], ["O", "2i", 0.2679, 0.494, 0.2092], ["H", "2i", 0.1098, 0.4097, 0.2459], ["H", "2i", 0.1531, 0.6399, 0.0541], ["H", "2i", 0.3542, 0.6634, 0.8853], ["H", "2i", 0.278, 0.5694, 0.3016], ["Cl", "2i", 0.1277, 0.737, 0.53], ["Cl", "2i", 0.4345, 0.0595, 0.8063]], "relaxed_in": "r²SCAN+rVV10", "starting_structure": "a measured one from the Crystallography Open Database"}, "values": {"refractive_index_at_long_wavelengths": 1.69, "electronic_permittivity": 2.87, "refractive_index_at_589_nm": 1.72, "refractive_index_at_589_nm_by_polarisation": {"at 51° from b": 1.67, "at 43° from b": 1.68, "at 46° from c": 1.81}, "birefringence_at_long_wavelengths": 0.124, "birefringence_at_589_nm": 0.142, "abbe_number": 38, "onset_of_direct_absorption_at_1_per_μm_eV": 3.8, "onset_above_band_gap_eV": 0.23, "onset_of_direct_absorption_at_10_per_μm_eV": 4.89, "direct_absorption_at_589_nm_per_μm": 0, "efficiency_of_an_ideal_solar_cell_0.5_μm_thick_by_direct_absorption_percent": 0.5}, "ground_state": {"method": "r²SCAN+rVV10", "program": "dft", "energy_above_hull_meV_per_atom": 0, "magnetic_order": "antiferromagnetic", "kind_of_order_is_decided_in_this_method": false}, "notes_on_the_results": {"notes": ["Every transition is moved up by 2.12 eV, which makes the least direct gap 3.61 eV, as in HSE06. The band gap in HSE06 is 3.56 eV, and without phonons nothing is absorbed between the two.", "The transition across r²SCAN+rVV10's least direct gap is forbidden or nearly so: its Kane energy 2|p|²/m is under 0.01 eV. No transition at that point up to 3.0 eV higher has a mean Kane energy of 1 eV.", "Some polarisation reaches 1 per μm at 3.62 eV, and at 4.42 eV all of them do, a spread of 0.81 eV. The first polarisation lies at 5° from a and the last at 31° from b, 66° apart. In between, the strongest absorption falls back to 0.00 per μm, at 4.10 eV.", "Up to 11 eV, the mean ε₂, smoothed, has peaks of 1.2 at 5.1 eV, 1.2 at 7.9 eV and 3.5 at 10.1 eV.", "The shift exceeds the gap that it corrects, so the strength of the absorption near the edge is uncertain. Where that absorption is strong, the index is uncertain too, even at long wavelengths. In a magnet one shift for all transitions is crude, and those within an ion's own shell, which colour many such crystals, are missing. Local fields would lower the index and the absorption most for light polarised perpendicular to its layers. In our tests on four layered semiconductors, that index less the one within the layers was 0.2 to 0.6 too high, so a large birefringence may be half the real one, and a small one many times too small or of the wrong sign.", "The remaining notes are on the crystal's structure and ground state.", "The magnetic order is undecided, since the lowest states are too close to rank with confidence.", "The gap depends on the order: in r²SCAN+rVV10 and on the same k-points, another state, with a net moment of 1.0 μB per formula unit, has a gap that is 0.07 eV narrower."]}, "run_times": {"this_property": ["HSE06 single point with band energies (36 atoms, 20 k-points, bands at 7 k-points, spin-polarised): 87 s on 16 vCPUs (AMD EPYC).", "r²SCAN+rVV10 single point with independent-particle optics, 2 runs (36 atoms, 96 k-points, spin-polarised): 61 s (1 k-point for the optics, 45 empty bands) and 22 min (99 empty bands) on 16 vCPUs (AMD EPYC).", "Together these used 6.4 vCPU-hours."]}}